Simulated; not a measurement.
{"formula": "Zr7Co2Rh2", "space_group": "Imm2", "property": "electric field gradients and quadrupole couplings", "method": {"name": "r²SCAN", "program": "dft", "known_error": "In our tests on 74 crystals, none a known magnet or with a U, 83 quadrupole couplings lay typically 10% from the measured ones, but small ones can be far off, and in four salts with nearly degenerate d orbitals Fe's Mössbauer splittings were mostly 1.6 to 3 times too large."}, "notes": ["The gradients are for atoms at rest. Vzz is the tensor's principal value of largest size. A coupling is the size of eQVzz/h, for the isotope's tabulated quadrupole moment Q (Stone, IAEA, INDC(NDS)-0833, 2021). A site's number counts its element's sites in the structure's order.", "The remaining notes are on the crystal's structure and ground state.", "r²SCAN puts the magnetic metals Cr, Fe and Co too low in energy beside many of their compounds, so one that has been made can seem unstable, most of all where that element is among its competing phases.", "r²SCAN can give a metal moments that are too large, or that the real one lacks, and can choose the wrong order."], "caution": "The crystal's structure or ground state is in some doubt; see the notes after the results.", "structure": {"cell": {"a": 3.204, "b": 14.227, "c": 9.18}, "sites": [["Zr", "2a", 0, 0, 0], ["Zr", "4d", 0, 0.1181, 0.4624], ["Zr", "4d", 0, 0.3286, 0.6585], ["Zr", "4d", 0, 0.3491, 0.2878], ["Co", "4d", 0, 0.241, 0.9708], ["Rh", "2a", 0, 0, 0.7046], ["Rh", "2b", 0, 0.5, 0.7759]], "relaxed_in": "r²SCAN", "starting_structure": "a calculated one from the Alexandria database"}, "values": {"sites": {"Zr1": {"Vzz_1e21_V_per_m2": 4.28, "asymmetry": 0.77, "isotope": "91Zr", "quadrupole_coupling_size_MHz": 18.2, "highest_NQR_line_MHz": 5.01}, "Zr2": {"Vzz_1e21_V_per_m2": -3.82, "asymmetry": 0.42, "isotope": "91Zr", "quadrupole_coupling_size_MHz": 16.2, "highest_NQR_line_MHz": 4.72}, "Zr3": {"Vzz_1e21_V_per_m2": -5.19, "asymmetry": 0.61, "isotope": "91Zr", "quadrupole_coupling_size_MHz": 22.1, "highest_NQR_line_MHz": 6.23}, "Zr4": {"Vzz_1e21_V_per_m2": -4.07, "asymmetry": 0.67, "isotope": "91Zr", "quadrupole_coupling_size_MHz": 17.3, "highest_NQR_line_MHz": 4.83}, "Co": {"Vzz_1e21_V_per_m2": 6.04, "asymmetry": 0.42, "Vzz_axis": "along a", "isotope": "59Co", "quadrupole_coupling_size_MHz": 61.4, "highest_NQR_line_MHz": 12.9}, "Rh1": {"Vzz_1e21_V_per_m2": -2.23, "asymmetry": 0.29}, "Rh2": {"Vzz_1e21_V_per_m2": 8.78, "asymmetry": 0.18}}}, "ground_state": {"method": "r²SCAN", "program": "dft", "energy_above_hull_meV_per_atom": 113, "magnetic_order": "antiferromagnetic", "kind_of_order_is_decided_in_this_method": false}, "notes_on_the_results": {"notes": ["By Löwdin's projections, Co's d orbitals hold 7.85 electrons, and dxy + dx²−y² − (dxz + dyz)/2 − dz² is +0.06, with z along the axis of Vzz. These counts move charge from anions to cations, so they compare only between sites with like neighbours, and to about 0.03 electron. A positive imbalance makes Vzz more positive, but uneven p orbitals, which aren't counted, often outweigh it.", "At Zr1, Zr2, Zr3, Zr4, Rh1 and Rh2, a coarser mesh of k-points may change the gradient by up to a quarter, or by 0.04 × 10²¹ V/m² where it is small.", "The gradients are those of the magnetic state, whose order, uneven filling of the orbitals or slight distortion can give a site a gradient or an asymmetry that the structure's symmetry forbids. Where it makes a site's atoms differ, the largest is given. Vzz runs from +4.99 to +6.04 at Co, from −3.82 to −3.60 at Zr2, from −5.19 to −4.99 at Zr3 and from −4.07 to −3.56 at Zr4. An NQR line leaves out the hyperfine field of that order, which would split it.", "The remaining notes are on the crystal's structure and ground state.", "Started from a learned potential's guess instead, DFT relaxes the crystal into another form, with space group Imm2 and 19.26 Å³ per atom, which is 20 meV per atom lower, and which the energy above the hull doesn't count.", "The magnetic order is undecided, since the lowest states are too close to rank with confidence.", "In its magnetic order, a distortion shifts atoms by up to 0.04 Å, which is averaged out in the structure that is given."]}, "run_times": {"this_property": ["r²SCAN single point with electric field gradients, 2 runs (22 atoms, spin-polarised): 20 min (225 k-points) and 30 min (480 k-points) on 32 vCPUs (Intel Xeon).", "r²SCAN single point with electric field gradients (22 atoms, 225 k-points, spin-polarised): 6.1 min on 16 vCPUs (AMD EPYC).", "r²SCAN single point (22 atoms, 320 k-points, spin-polarised): 27 min on 32 vCPUs (Intel Xeon).", "Together these used 43 vCPU-hours."]}}